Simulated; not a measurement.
{"formula": "SrTiTaIr2", "space_group": "I-4m2", "property": "plasma frequency and Fermi velocity", "method": {"name": "r²SCAN", "program": "The DFT code and BoltzTraP2 26.3.1", "known_error": "In our tests on 28 metals, its plasma frequencies missed the measured ones by 13% in the median and were mostly too high, most of all in the magnets Fe and FeSn, at 1.7 and 2.6 times the measured."}, "notes": ["BoltzTraP2 interpolated the bands from 180 irreducible k-points. The sums over the Fermi surface are at 300 K, without spin–orbit coupling. The plasma frequency is Drude's, unscreened. All electrons are taken to have one mean free path λ, which isn't calculated. Correlations that make electrons heavier are left out."], "values": {"plasma_frequency_eV": 3.01, "rms_fermi_velocity_1e5_m_per_s": 3.27, "resistivity_times_mean_free_path_1e-16_ohm_m2": 18.8, "lowest_plasma_frequency_eV": 2.92, "highest_plasma_frequency_eV": 3.18, "resistivity_times_mean_free_path_along_best_axis_1e-16_ohm_m2": 15.0, "resistivity_times_mean_free_path_along_worst_axis_1e-16_ohm_m2": 21.6}, "structure": {"cell": {"a": 4.4, "c": 10.704}, "sites": [["Sr", "2a", 0, 0, 0], ["Ti", "2c", 0, 0.5, 0.25], ["Ta", "2d", 0, 0.5, 0.75], ["Ir", "4e", 0, 0, 0.3754]], "relaxed_in": "r²SCAN", "starting_structure": "a calculated one from the Alexandria database"}, "ground_state": {"method": "r²SCAN", "program": "dft", "energy_above_hull_meV_per_atom": 20, "magnetic_order": "none"}, "notes_on_the_results": {"notes": ["The plasma frequency is 2.92 eV in the ab plane and 3.18 along c, with a root mean square of 3.01. On their own k-mesh, these sums have 0.67 states per eV and atom at the Fermi level.", "The resistivity times λ is 21.6 × 10⁻¹⁶ Ω m² in the ab plane and 15.0 along c, with a harmonic mean of 18.8."]}, "run_times": {"this_property": ["r²SCAN single point with band energies, 3 runs (5 atoms, 512 k-points): from 12 s (bands at 89 k-points) to 22 s (bands at 320 k-points) on 4 vCPUs (AMD EPYC), summing to 54 s.", "BoltzTraP2, band interpolation and Boltzmann transport, 2 runs (5 atoms, 4 bands): 2 s (89 irreducible k-points) and 4 s (180 irreducible k-points) on 4 vCPUs (AMD EPYC).", "Together these used 4.0 vCPU-minutes."]}}